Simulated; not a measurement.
{"formula": "Y3Co7Zn2", "space_group": "R-3m", "property": "magnetic moments under pressure", "method": {"name": "r²SCAN, from cells of slightly less and more volume with the shape and atoms relaxed, at 0 K", "program": "dft", "known_error": "In our tests of r²SCAN on three strongly magnetic metals, the net moment's fall with pressure was within 12% of the measured one in two of them, but three times too small in YFe₂, and in 29 crystals whose d ln m/d ln V was 1 or more, another meta-GGA found no magnetic order in half, and typically differed by a factor of two in the rest."}, "notes": ["The remaining notes are on the crystal's structure and ground state.", "r²SCAN puts the magnetic metals Cr, Fe and Co too low in energy beside many of their compounds, so one that has been made can seem unstable, most of all where that element is among its competing phases.", "r²SCAN can give a metal moments that are too large, or that the real one lacks, and can choose the wrong order."], "caution": "Some of these results are doubtful; see the notes after them.", "structure": {"cell": {"a": 5.015, "c": 25.058}, "sites": [["Y", "3a", 0, 0, 0], ["Y", "6c", 0, 0, 0.14], ["Co", "3b", 0, 0, 0.5], ["Co", "18h", 0.168, 0.832, 0.2508], ["Zn", "6c", 0, 0, 0.3326]], "relaxed_in": "r²SCAN", "starting_structure": "a calculated one from the Alexandria database"}, "values": {"log_moment_slope_with_log_volume": 0.91, "hydrostatic_bulk_modulus_GPa": 114}, "ground_state": {"method": "r²SCAN", "program": "dft", "energy_above_hull_meV_per_atom": 51, "magnetic_order": "ferromagnetic"}, "notes_on_the_results": {"notes": ["With 2% less and more volume (steps of 0.02 in ln V), and the shape and atoms relaxed, in the same magnetic order, the pressure changes by +2.39 and −2.17 GPa, which is a bulk modulus of 114 GPa. Each 1% of volume changes a by 0.32% and c by 0.37%.", "The integral of the spin density's size, which is 1.22 μB per atom, changes by −1.85% when squeezed and by +1.79% when stretched, so d ln m/d ln V is 0.91. The net moment changes by −0.129 and +0.135 μB per formula unit.", "Its elastic constants didn't settle whether the structure is mechanically stable, and these results are for it with its symmetry kept."]}, "run_times": {"this_property": ["r²SCAN relaxation in a fixed cell, 5 runs (12 atoms, 500 k-points, spin-polarised): from 17 s (1 step) to 45 s (4 steps) on 16 vCPUs (Intel Xeon), summing to 2.9 min."]}}